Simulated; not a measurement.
{"formula": "BaGd2O4", "space_group": "Pnma", "property": "core-level binding energy in X-ray photoemission", "of": {"line": "Ba 3d5/2"}, "method": {"name": "HSE06 without the valence electrons' spin–orbit coupling, with a core electron taken out of one atom in a supercell of 84 atoms, and the valence electrons relaxed (ΔSCF)", "program": "dft", "known_error": "In our tests without moments, this calculation in HSE06 put 15 measured lines of elements past Ti too low by 0.4 to 2.8 eV, and in our runs it put the 3d lines of Ba and Cs about 5 eV below estimates that add r²SCAN's shift to the metal's measured line, so only differences between one element's crystals should be set against measurements."}, "notes": ["The spins were started in the crystal's antiferromagnetic order.", "The hole leaves the supercell charged. The DFT code adds 0.39 eV for its periodic images, with the electrons' permittivity of 4.6 to 4.8 that it gives in PBEsol.", "Counted from the valence band's top, an energy tells as much of that top as of the atom's charge, and a spectrum that is counted from the Fermi level would lie higher.", "The energies are the calculation's own, with no measured line to set their scale. In the supercell, the DFT code's search for a lower state of the electrons was off. Satellites, vibrations and surfaces are left out.", "The remaining notes are on the crystal's structure and ground state.", "The gap in r²SCAN is typically 20 to 30% too narrow, by our tests.", "r²SCAN can choose the wrong magnetic order, or give one to a crystal that really has none."], "structure": {"cell": {"a": 10.499, "b": 3.514, "c": 12.26}, "sites": [["Ba", "4c", 0.2475, 0.25, 0.1484], ["Gd", "4c", 0.0759, 0.25, 0.3887], ["Gd", "4c", 0.0773, 0.25, 0.8898], ["O", "4c", 0.071, 0.25, 0.575], ["O", "4c", 0.2897, 0.25, 0.836], ["O", "4c", 0.3817, 0.25, 0.5187], ["O", "4c", 0.4826, 0.25, 0.2829]], "relaxed_in": "r²SCAN", "starting_structure": "a calculated one from the Materials Project"}, "values": {"binding_energy_from_the_valence_band_top_eV": 773.22, "counted_from": "the valence band's top"}, "ground_state": {"method": "r²SCAN", "program": "dft", "energy_above_hull_meV_per_atom": 0, "magnetic_order": "antiferromagnetic"}, "notes_on_the_results": {"notes": ["The same calculation in plain r²SCAN gives 776.87 eV. Part of that difference is the core's own, and alike in all of the element's crystals.", "The remaining notes are on the crystal's structure and ground state.", "An estimate puts this formula's other structure higher. It rests on a stored DFT result in the DFT code's r²SCAN."]}, "run_times": {"this_property": ["HSE06 single point (28 atoms, 12 k-points, spin-polarised): 70 s on 16 vCPUs (AMD EPYC).", "PBEsol DFPT permittivity and Born charges with their ground state (28 atoms, 24 k-points, 128-point k-mesh for the field's response in a reduced basis, spin-polarised): 7.7 min on 16 vCPUs (AMD EPYC).", "pydefect, image-charge correction: 2 s on 4 vCPUs (AMD EPYC).", "HSE06 ΔSCF core-level binding energy from a ground state and a core-hole run (84 atoms, 4 k-points, spin-polarised): 63 min on 32 vCPUs (Intel Xeon).", "r²SCAN single point (28 atoms, 12 k-points, spin-polarised): 27 s on 4 vCPUs (AMD EPYC).", "r²SCAN ΔSCF core-level binding energy from a ground state and a core-hole run (84 atoms, 4 k-points, spin-polarised): 4.3 min on 16 vCPUs (AMD EPYC).", "Together these used 37 vCPU-hours."]}}